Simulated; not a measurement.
{"formula": "Ba8SrSb6", "space_group": "R-3", "property": "relaxed structure and formation energy", "method": {"name": "r²SCAN+rVV10", "program": "dft", "known_error": "On compounds with a large volume per atom in our tests, it missed measured formation enthalpies by 0.06 eV per atom and volumes by 1.7% on average. Its competing phases and elements may have used one too. Put on one zero, their energies agreed within 0.13 meV per atom in nine of ten, but about one magnetic run in fifty ended in another state."}, "notes": ["A learned potential took the relaxation's first steps, and DFT finished it. No distortion of lower symmetry was looked for, except any that an order of spins or orbitals brings, so the crystal may be unstable against one.", "The values with spin–orbit coupling rest on a further run, with no atom moved. All the others leave it out.", "The hull is built from a list of measured and predicted phases of these elements, in the same method. Most of those were relaxed by a learned potential and then loosely by DFT, which in a few left the potential's cell as it was.", "A label such as Ba1 counts that element's sites, in the structure's order.", "Our list of phases has no other structure of this formula, so none was compared."], "caution": "Some of these results are doubtful; see the notes after them.", "structure": {"cell": {"a": 10.132, "c": 21.972}, "sites": [["Ba", "6c", 0, 0, 0.3337], ["Ba", "18f", 0.0012, 0.3323, 0.2324], ["Sr", "3a", 0, 0, 0], ["Sb", "18f", 0.0009, 0.3292, 0.0699]], "relaxed_in": "r²SCAN+rVV10", "before_relaxation": {"source": "a calculated one from the Alexandria database", "space_group": "R-3", "cell": {"a": 10.222, "c": 22.32}, "sites": [["Ba", "6c", 0, 0, 0.3335], ["Ba", "18f", 0.0004, 0.3328, 0.2317], ["Sr", "3a", 0, 0, 0], ["Sb", "18f", 0.0005, 0.3293, 0.0697]]}}, "values": {"formation_energy_eV_per_atom": -1.259, "energy_above_hull_meV_per_atom": 35, "cohesive_energy_eV_per_atom": 3.69, "band_gap_eV": 0.41, "gap_is_direct": false, "least_direct_gap_eV": 0.79, "density_g_per_cm3": 4.89, "volume_Å3_per_atom": 43.41, "magnetic_order": "none", "formation_energy_with_spin_orbit_eV_per_atom": -1.262, "band_gap_with_spin_orbit_eV": 0.39, "least_direct_gap_with_spin_orbit_eV": 0.75, "dimensions_of_bonding": 3, "is_polar": false, "nearest_neighbours_Å": {"Ba–Sb": 3.43, "Sr–Sb": 3.67}, "neighbours": {"Ba1": "6 Sb (3 at 3.72 and 3 at 3.74 Å) and 6 Ba (3 at 4.03 and 3 at 4.04 Å)", "Ba2": "5 Sb at 3.43 to 3.75 Å, 5 Ba at 4.03 to 4.45 Å and 1 Sr at 4.06 Å", "Sr": "6 Sb at 3.67 Å and 6 Ba at 4.06 Å", "Sb": "7 Ba at 3.43 to 3.75 Å and 1 Sr at 3.67 Å"}, "lowest_mixture_of_other_formulas": [{"formula": "Ba3Sb2", "space_group": "Pnma", "share_of_atoms": 0.889, "formation_energy_eV_per_atom": -1.299, "structure_is_from": "our own calculations"}, {"formula": "Sr3Sb2", "space_group": "Pnma", "share_of_atoms": 0.111, "formation_energy_eV_per_atom": -1.257, "structure_is_by_analogy": true}], "energy_above_that_mixture_meV_per_atom": 35}, "notes_on_the_results": {"notes": ["With a gap as narrow as this crystal's, r²SCAN+rVV10 can put the wrong valley lowest, as it does in Ge.", "The formation energy is relative to bcc Ba, fcc Sr (ferromagnetic in r²SCAN+rVV10, unlike the real metal; the moments lower it by about 8 meV per atom) and rhombohedral Sb.", "The relaxed crystal is itself among the listed phases, one from Alexandria.", "No moments survive from a start with parallel spins.", "The band gap is indirect, from Γ to a point near k = (0, 0, 1). At their nearest, the two edges' k-points lie 0.29 Å⁻¹ apart. The least direct gap lies at a point near k = (0, 0, 1.01). Here k is in the reciprocal axes of the conventional cell.", "In r²SCAN+rVV10, a gap as narrow as this crystal's is often half the real one, or less."]}, "run_times": {"relaxation_and_ground_state": ["The learned potential PET-MAD, first guess at the structure, which DFT may not use (15 atoms): 12 s on 4 vCPUs (Intel Xeon).", "r²SCAN+rVV10 single point, 2 runs (15 atoms): 11 s (3×3×3 k-mesh) and 19 s (16 k-points, spin-polarised) on 4 vCPUs (AMD EPYC).", "r²SCAN+rVV10 relaxation, 2 runs (15 atoms): 11 s (4×4×4 k-mesh, 2 steps) and 12 s (3×3×3 k-mesh, 5 steps) on 16 vCPUs (AMD EPYC).", "r²SCAN+rVV10 single point with band energies, 2 runs (15 atoms, 50 k-points): 11 s (bands at 11 k-points) and 24 s (bands at 47 k-points) on 16 vCPUs (AMD EPYC).", "r²SCAN+rVV10+SOC single point with band energies (15 atoms, 3×3×3 k-mesh, bands at 10 k-points): 23 s on 16 vCPUs (AMD EPYC).", "Together these used 24 vCPU-minutes."]}}